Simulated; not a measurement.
{"formula": "La2Cu3Ga5", "space_group": "Ibam", "property": "electric field gradients and quadrupole couplings", "method": {"name": "r²SCAN", "program": "dft", "known_error": "In our tests on 74 crystals, 83 quadrupole couplings of various elements lay typically 10% from the measured ones, and within 25% four times in five, though small ones can be far off."}, "notes": ["The gradients are for atoms at rest. Vzz is the tensor's principal value of largest size. A coupling is the size of eQVzz/h, for the isotope's tabulated quadrupole moment Q (Stone, IAEA, INDC(NDS)-0833, 2021). A site's number counts its element's sites in the structure's order."], "caution": "Some of these results are doubtful; see the notes after them.", "structure": {"cell": {"a": 10.259, "b": 12.071, "c": 6.025}, "sites": [["La", "8j", 0.2457, 0.3726, 0], ["Cu", "4a", 0, 0, 0.25], ["Cu", "8j", 0.1225, 0.6268, 0], ["Ga", "4b", 0.5, 0, 0.25], ["Ga", "8g", 0, 0.2465, 0.25], ["Ga", "8j", 0.139, 0.1148, 0]], "relaxed_in": "r²SCAN", "starting_structure": "a calculated one from the Alexandria database"}, "values": {"sites": {"La": {"Vzz_1e21_V_per_m2": 5.92, "asymmetry": 0.08, "isotope": "139La", "quadrupole_coupling_size_MHz": 29.5, "highest_NQR_line_MHz": 6.32}, "Cu1": {"Vzz_1e21_V_per_m2": 1.39, "asymmetry": 0.73, "Vzz_axis": "along b", "isotope": "63Cu", "quadrupole_coupling_size_MHz": 7.38, "highest_NQR_line_MHz": 4.01}, "Cu2": {"Vzz_1e21_V_per_m2": -0.49, "asymmetry": 0.48, "Vzz_axis": "at 56° to its shortest bond (to Ga)", "isotope": "63Cu", "quadrupole_coupling_size_MHz": 2.62, "highest_NQR_line_MHz": 1.36}, "Ga1": {"Vzz_1e21_V_per_m2": -4.92, "asymmetry": 0.05, "isotope": "69Ga", "quadrupole_coupling_size_MHz": 20.3, "highest_NQR_line_MHz": 10.2}, "Ga2": {"Vzz_1e21_V_per_m2": -6.4, "asymmetry": 0.22, "isotope": "69Ga", "quadrupole_coupling_size_MHz": 26.5, "highest_NQR_line_MHz": 13.3}, "Ga3": {"Vzz_1e21_V_per_m2": -2.07, "asymmetry": 0.92, "isotope": "69Ga", "quadrupole_coupling_size_MHz": 8.55, "highest_NQR_line_MHz": 4.84}}}, "ground_state": {"method": "r²SCAN", "program": "dft", "energy_above_hull_meV_per_atom": 0, "magnetic_order": "none"}, "notes_on_the_results": {"notes": ["At Cu2, a coarser mesh of k-points changes the gradient by 5%.", "By Löwdin's projections, Cu1's d orbitals hold 9.70 electrons, and dxy + dx²−y² − (dxz + dyz)/2 − dz² is −0.01, with z along the axis of Vzz; Cu2's d orbitals hold 9.67 electrons, and dxy + dx²−y² − (dxz + dyz)/2 − dz² is +0.01, with z along the axis of Vzz. These counts move charge from anions to cations, so they compare only between sites with like neighbours, and to about 0.03 electron. A positive imbalance makes Vzz more positive, but uneven p orbitals, which aren't counted, often outweigh it.", "At La, Ga1, Ga2 and Ga3, a coarser mesh of k-points may change the gradient by up to a quarter, or by 0.04 × 10²¹ V/m² where it is small.", "Where the asymmetry is near 1, Vzz's sign and axis say little.", "The remaining notes are on the crystal's structure and ground state.", "Learned potentials relaxed some other structures of this formula and put them higher, and DFT didn't calculate them, so one may still be lower."]}, "run_times": {"this_property": ["r²SCAN single point with electric field gradients, 2 runs (20 atoms): 22 s (256 k-points) and 68 s (540 k-points) on 16 vCPUs.", "r²SCAN single point (20 atoms, 256 k-points): 35 s on 16 vCPUs (AMD EPYC).", "Together these used 33 vCPU-minutes."]}}